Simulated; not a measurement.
{"series": "Core levels after a step on several surfaces: Ru(EtCp)(dmpd) binds at X–H and loses dmpd as Hdmpd", "what_changes": "the surface", "about": "These values are gathered from the members' own records, and the series may have further members that aren't given here. A pair of members is compared in the methods that have both. The methods disagree on it if two put it in opposite orders, each by more than any stated margin, and it's otherwise too close to tell if one is within that margin. Signs are counted likewise. A percentage is null where the mean size is within the margin. Agreement between methods doesn't show that they're right.", "quantities": [{"quantity": "Ru 3d5/2 binding energy from the clean face's vacuum level, in eV", "methods_and_checks": ["Plane-wave PAW DFT in VASP 6.6.1, as the difference of total energies with and without a core hole, corrected on a surface for the hole's periodic images. Each functional takes the same structure, which r²SCAN+rVV10 in our DFT code relaxed, mostly from a learned potential's proposal. Each element's binding energies are tied to one measured line, so the functionals' agreement on their size shows little, and it's their changes between members that test them. The runs have a frozen core, and on our test molecules r²SCAN's 2p shifts of Al, Si, P and S were on average 6 to 7% larger than all-electron PySCF's, by up to 0.6 eV, and some metals' were off by as large a share or more. A small shift whose initial- and final-state parts nearly cancel can be off by a larger one. A member with unlike atoms of an element gives the sort that its note names. Unless the quantity names an element, that atom can be of another element from one member to the next, as the one that binds comes first. Outside metals each face has its own zero, its vacuum level, so a change of binding energy between faces includes that of their potentials, and spectra wouldn't show it as it stands. Members can differ in their site and coverage, and their own records have the known errors."], "members": [{"member": "Si(100)-(2×1), with one H on each dimer atom", "note": "3d5/2 of Ru in C7H10Ru, bonded to H and 5 C, and to 2 Si of the surface; its own record has a doubt; its sort is unchecked against measurements. Its energy was slow to settle, probably as electrons drifted into a level that the hole pulls down, so every functional's value may include some or all of that transfer.", "HSE06": 284.67, "PBEsol": 284.51}, {"member": "hydroxylated monoclinic HfO₂(-111), with 2.3 terminal OH and 2.3 bridging OH per nm²", "note": "3d5/2 of Ru in C7H9Ru, bonded to 5 C, and to 3 O and Hf of the surface; its sort is unchecked against measurements", "r²SCAN": 285.78, "HSE06": 285.87, "PBEsol": 285.62}, {"member": "α-cristobalite SiO₂(101) with 4.9 single silanols per nm²", "note": "3d5/2 of Ru in C7H9Ru, bonded to 5 C, and to 2 O of the surface; its sort is unchecked against measurements", "r²SCAN": 286.21, "HSE06": 286.27, "PBEsol": 286.06}]}, {"quantity": "C 1s binding energy from the clean face's vacuum level, in eV", "methods_and_checks": ["Plane-wave PAW DFT in VASP 6.6.1, as the difference of total energies with and without a core hole, corrected on a surface for the hole's periodic images. Each functional takes the same structure, which r²SCAN+rVV10 in our DFT code relaxed, mostly from a learned potential's proposal. Each element's binding energies are tied to one measured line, so the functionals' agreement on their size shows little, and it's their changes between members that test them. The runs have a frozen core, and on our test molecules r²SCAN's 2p shifts of Al, Si, P and S were on average 6 to 7% larger than all-electron PySCF's, by up to 0.6 eV, and some metals' were off by as large a share or more. A small shift whose initial- and final-state parts nearly cancel can be off by a larger one. A member with unlike atoms of an element gives the sort that its note names. Unless the quantity names an element, that atom can be of another element from one member to the next, as the one that binds comes first. Outside metals each face has its own zero, its vacuum level, so a change of binding energy between faces includes that of their potentials, and spectra wouldn't show it as it stands. Members can differ in their site and coverage, and their own records have the known errors."], "members": [{"member": "Si(100)-(2×1), with one H on each dimer atom", "note": "1s of C in C7H10Ru, bonded to H, 2 C and Ru; its own record has a doubt; its sort is unchecked against measurements", "r²SCAN": 289.72, "HSE06": 289.83, "PBEsol": 289.71}, {"member": "hydroxylated monoclinic HfO₂(-111), with 2.3 terminal OH and 2.3 bridging OH per nm²", "note": "1s of C in C7H9Ru, bonded to H, 2 C and Ru; its sort is unchecked against measurements", "r²SCAN": 289.77, "HSE06": 289.89, "PBEsol": 289.82}, {"member": "α-cristobalite SiO₂(101) with 4.9 single silanols per nm²", "note": "1s of C in C7H9Ru, bonded to H, 2 C and Ru; its sort is unchecked against measurements", "r²SCAN": 290.35, "HSE06": 290.47, "PBEsol": 290.43}], "agreement": {"margin": 0.1, "all methods": {"on_each_member's_sign": {"agree": 3, "disagree": 0}, "on_each_pair's_order": {"agree": 2, "disagree": 0, "too_close_to_tell": 1}}, "HSE06 against r²SCAN": {"on_each_member's_sign": {"agree": 3, "disagree": 0}, "on_each_pair's_order": {"agree": 2, "disagree": 0, "too_close_to_tell": 1}, "mean_difference": 0.117, "mean_absolute_difference_as_percent_of_the_mean_size": 0.0, "mean_absolute_difference_in_changes_between_members_as_percent_of_their_mean_size": 1.6}, "PBEsol against r²SCAN": {"on_each_member's_sign": {"agree": 3, "disagree": 0}, "on_each_pair's_order": {"agree": 2, "disagree": 0, "too_close_to_tell": 1}, "mean_difference": 0.04, "mean_absolute_difference_as_percent_of_the_mean_size": 0.0, "mean_absolute_difference_in_changes_between_members_as_percent_of_their_mean_size": 14.3}}}, {"quantity": "shift from the substrate's own line, of a surface atom that the species has changed, in eV", "methods_and_checks": ["Plane-wave PAW DFT in VASP 6.6.1, as the difference of total energies with and without a core hole, corrected on a surface for the hole's periodic images. Each functional takes the same structure, which r²SCAN+rVV10 in our DFT code relaxed, mostly from a learned potential's proposal. Each element's binding energies are tied to one measured line, so the functionals' agreement on their size shows little, and it's their changes between members that test them. The runs have a frozen core, and on our test molecules r²SCAN's 2p shifts of Al, Si, P and S were on average 6 to 7% larger than all-electron PySCF's, by up to 0.6 eV, and some metals' were off by as large a share or more. A small shift whose initial- and final-state parts nearly cancel can be off by a larger one. A member with unlike atoms of an element gives the sort that its note names. Unless the quantity names an element, that atom can be of another element from one member to the next, as the one that binds comes first. Outside metals each face has its own zero, its vacuum level, so a change of binding energy between faces includes that of their potentials, and spectra wouldn't show it as it stands. Members can differ in their site and coverage, and their own records have the known errors."], "members": [{"member": "Si(100)-(2×1), with one H on each dimer atom", "note": "2p3/2 of surface Si bonded to 3 Si, and to Ru of the species; its own record has a doubt; its sort is unchecked against measurements", "r²SCAN": -0.5, "HSE06": -0.52, "PBEsol": -0.44}, {"member": "hydroxylated monoclinic HfO₂(-111), with 2.3 terminal OH and 2.3 bridging OH per nm²", "note": "4f7/2 of surface Hf bonded to 6 O, and to Ru of the species; its sort is unchecked against measurements", "r²SCAN": -0.35, "HSE06": -0.31, "PBEsol": -0.32}, {"member": "α-cristobalite SiO₂(101) with 4.9 single silanols per nm²", "note": "1s of surface O bonded to Si, and to Ru of the species; its sort is unchecked against measurements", "r²SCAN": -2.17, "HSE06": -2.2, "PBEsol": -1.97}], "agreement": {"margin": 0.1, "all methods": {"on_each_member's_sign": {"agree": 3, "disagree": 0}, "on_each_pair's_order": {"agree": 3, "disagree": 0}}, "HSE06 against r²SCAN": {"on_each_member's_sign": {"agree": 3, "disagree": 0}, "on_each_pair's_order": {"agree": 3, "disagree": 0}, "mean_difference": -0.00333, "mean_absolute_difference_as_percent_of_the_mean_size": 3.0, "mean_absolute_difference_in_changes_between_members_as_percent_of_their_mean_size": 3.8}, "PBEsol against r²SCAN": {"on_each_member's_sign": {"agree": 3, "disagree": 0}, "on_each_pair's_order": {"agree": 3, "disagree": 0}, "mean_difference": 0.0967, "mean_absolute_difference_as_percent_of_the_mean_size": 9.6, "mean_absolute_difference_in_changes_between_members_as_percent_of_their_mean_size": 9.3}}}]}